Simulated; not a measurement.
{"material": "amorphous SiO₂/largely crystalline HfO₂ with an oxide layer of 50% Be and 50% Tm", "family": "dipole layers between amorphous silica and largely crystalline hafnia", "design": {"dopant": "Be", "codopant": "Tm", "share": 50}, "added_cations_1e14_per_cm2": {"Be": 3.63, "Tm": 3.63}, "method": "Learned potentials made this structure. NEP89 quenched the two films, and PET-MAD relaxed them, and then, with every mass set to 25 u, melted the middle of the stack at 5000 K, held it at 3200 K for 4.5 ps, cooled it to 1400 K in 9 ps and then to 100 K, and relaxed it. r²SCAN in our DFT code at 500 eV (PAW, Γ point, dipole correction) then relaxed it for up to 12 steps, towards 0.12 eV/Å. Atoms tagged 0 stayed where the potentials put them, and those tagged 2 moved as one body. The undoped stacks' and crystalline oxides' values were calculated beforehand in our DFT code, with the same PAW files. A threshold shift is the vacuum step of a blank, which is the same stack with a layer of HfO₂, less this stack's. The learned potential is poor for open 4f shells, so it melted Lu in place of Tm, and only the DFT relaxation tells the two apart. There Tm is trivalent, with its 4f electrons held in the core, so their levels are left out of the gap.", "check_against_measurements": "This method missed its check: for six elements, differences between mean shifts were 0.32 V off, where 0.25 was allowed and predicting no change gives 0.44. That supports a large change's direction, and not its size. The other quantities are unchecked. No measured shift was compared for Be. No measured shift was compared for Tm.", "limits": "There is no silicon channel, gate metal or fixed charge, and the layer was put at the interface by hand. The potentials have no explicit long-range electrostatics. PET-MAD's energies favour large dipoles more than r²SCAN's do, so it probably exaggerates differences between layers. The slab's free faces can set its gap. The melt's height is fixed by an assumed volume for each oxide, which the added thickness mostly repeats.", "note": "This is one small glass. Its step scatters from glass to glass by 0.6 to 1.2 V, depending on the layer, so only the mean of many is a prediction. A state's shares are as our DFT code divides it among the atoms, and another division would give other shares.", "caution": "Some of these results are doubtful; see the notes after them.", "zero_of_the_shifts": "The blank only adds HfO₂ to HfO₂, which should shift nothing, yet its vacuum step lies 0.26 ± 0.05 V from that of the stack with no layer, for an unknown cause. So the zero of these shifts is unsure by about that much, and those from the blank were mostly more negative than the measured ones. This layer's mean shift is negative from the blank and positive from the stack with no layer, so the calculation doesn't show which way it moves a threshold.", "threshold_shift_of_all_cells_V": {"mean": -0.06, "standard_error": 0.083, "cells": 127, "mean_from_the_stack_with_no_layer": 0.203}, "r2SCAN": {"vacuum_step_hafnia_less_silica_eV": -2.188, "slab_gap_eV": 3.585, "highest_filled_state_shares": {"O": 0.96, "Si": 0.04, "Hf": 0.0, "Tm": 0.01, "Be": 0.0}, "lowest_empty_state_shares": {"O": 0.39, "Si": 0.0, "Hf": 0.61, "Tm": 0.0, "Be": 0.0}, "threshold_shift_V": 1.134, "largest_force_left_eV_per_angstrom": 0.177, "dopants": {"Be": {"effective_coordination_number": 3.13, "oxygen_bond_angstrom": 1.575, "share_of_its_oxygens_on_Si": 0.46, "share_of_its_oxygens_on_Hf": 0.62}, "Tm": {"effective_coordination_number": 5.24, "oxygen_bond_angstrom": 2.221, "share_of_its_oxygens_on_Si": 0.64, "share_of_its_oxygens_on_Hf": 0.55}}, "Si_O_Si_bridges": 39, "oxygens_on_one_Si": 18, "O_O_bonds": 0}, "structure_from_the_learned_potentials": {"cell_angstrom": [10.5, 10.5, 28.0], "elements": "O Si O O O Si Si Si Si O O Si O O Si O O Si O O O Si O O O O O Si Si Si O O O O O Si O Si O Si O O O Si Si O O O Si Si O O Si O Si O O O O O O Si O O Si O O O O O O Si Hf O O Hf O Hf O Hf O O Hf O Hf O O O O O Hf Hf Hf O O Hf O O O Hf O Hf O Hf O O O O Hf Hf Hf Hf O Hf O O O Hf O O O O O Hf O Hf O O O O Hf O O O O Hf O O O O O Hf O O O Tm Be Tm O O O O O Tm Tm O Be O Be O Be O", "tags": "000101101000011110101101111000110100010111000001100111101000011001010111222211211122221111112221221122221111221112222112212122111112211121222211111111111111111111", "positions_angstrom": [[9.705, 2.914, 5.153], [5.353, 4.503, 6.564], [2.316, 9.972, 5.678], [6.1, 3.582, 10.489], [0.91, 6.389, 7.494], [9.097, 6.203, 12.046], [4.206, 2.248, 13.849], [0.956, 6.766, 5.895], [9.218, 0.497, 11.377], [6.154, 0.969, 7.76], [7.594, 1.298, 5.592], [10.492, 2.656, 8.304], [0.578, 3.699, 7.208], [7.523, 8.77, 9.69], [4.773, 2.68, 10.912], [1.411, 7.186, 9.852], [1.829, 9.92, 10.27], [9.18, 1.547, 5.93], [5.361, 10.057, 9.892], [6.654, 5.392, 6.185], [7.792, 6.382, 12.937], [8.716, 1.972, 15.139], [1.204, 1.643, 8.682], [7.904, 3.24, 14.496], [5.212, 6.645, 14.231], [0.605, 7.027, 17.019], [6.37, 8.931, 15.486], [7.882, 5.614, 7.19], [3.874, 9.891, 6.215], [2.011, 6.292, 8.68], [10.435, 6.951, 12.657], [6.477, 6.196, 9.916], [5.508, 2.968, 6.047], [3.59, 3.668, 11.229], [10.183, 0.298, 5.58], [0.75, 9.684, 6.144], [4.953, 0.424, 5.512], [7.727, 7.21, 9.483], [9.308, 1.839, 7.528], [2.5, 4.801, 11.016], [9.784, 5.526, 15.365], [1.139, 4.108, 11.622], [0.666, 5.363, 5.072], [6.073, 1.426, 6.194], [3.725, 6.947, 6.377], [9.153, 5.271, 6.346], [5.13, 4.514, 8.185], [2.31, 4.872, 9.393], [10.181, 3.504, 11.217], [10.303, 4.247, 5.887], [4.221, 5.457, 5.92], [9.995, 3.425, 9.611], [0.935, 0.088, 9.149], [9.923, 10.465, 9.965], [6.315, 4.661, 9.305], [3.804, 10.355, 7.779], [9.168, 4.594, 11.812], [2.442, 7.147, 5.441], [4.506, 8.368, 6.14], [0.769, 9.697, 7.777], [0.193, 8.203, 5.678], [6.629, 9.597, 10.756], [7.587, 0.345, 11.233], [7.91, 7.113, 7.841], [4.909, 0.551, 8.729], [8.328, 0.452, 14.681], [7.689, 4.542, 8.412], [4.394, 1.822, 9.596], [3.37, 6.848, 7.973], [6.044, 8.577, 11.847], [8.998, 6.91, 10.508], [7.861, 8.507, 15.982], [0.886, 6.484, 22.49], [0.878, 2.482, 20.922], [0.886, 5.007, 21.106], [4.384, 1.23, 22.502], [2.715, 6.774, 15.168], [4.27, 8.201, 15.344], [2.636, 5.333, 22.922], [0.983, 2.299, 18.669], [10.297, 2.141, 14.965], [0.564, 9.641, 14.731], [6.133, 3.893, 21.396], [6.136, 0.082, 22.928], [0.882, 1.227, 22.502], [7.882, 10.26, 21.108], [8.046, 4.455, 17.604], [3.016, 1.273, 18.802], [2.742, 8.903, 19.148], [3.978, 3.98, 17.121], [4.504, 7.034, 18.91], [4.262, 2.888, 18.694], [7.884, 6.483, 22.493], [4.381, 7.73, 20.914], [0.884, 10.262, 21.1], [10.01, 5.154, 17.302], [2.633, 2.524, 22.876], [7.879, 2.483, 20.916], [9.721, 3.598, 19.287], [8.055, 7.601, 18.766], [6.136, 7.773, 22.87], [7.883, 1.231, 22.5], [4.385, 10.258, 21.113], [2.634, 3.891, 21.4], [6.412, 6.263, 18.982], [5.615, 1.224, 18.14], [0.778, 3.684, 17.27], [9.627, 6.426, 18.962], [6.134, 9.145, 21.398], [9.633, 9.148, 21.386], [4.085, 5.148, 15.525], [4.621, 7.339, 12.463], [8.156, 9.479, 17.327], [4.385, 6.478, 22.497], [2.628, 7.776, 22.867], [9.626, 2.527, 22.878], [7.88, 7.733, 20.907], [1.129, 7.519, 18.841], [9.687, 8.972, 19.221], [9.635, 5.338, 22.92], [4.383, 5.007, 21.107], [7.814, 7.056, 16.742], [9.634, 7.778, 22.857], [1.277, 0.88, 15.281], [4.381, 2.479, 20.917], [2.633, 9.144, 21.392], [6.026, 4.56, 15.549], [2.527, 3.623, 19.377], [2.988, 1.313, 14.327], [5.743, 8.869, 19.132], [4.213, 10.241, 18.508], [9.635, 0.083, 22.918], [6.134, 5.331, 22.921], [9.49, 1.113, 18.75], [2.645, 6.324, 19.016], [8.116, 2.599, 18.663], [2.629, 0.081, 22.921], [6.21, 3.669, 19.196], [7.884, 5.01, 21.105], [0.886, 7.732, 20.904], [6.131, 2.524, 22.871], [9.632, 3.895, 21.401], [3.787, 3.8, 14.098], [8.941, 8.388, 14.816], [4.179, 9.882, 16.572], [7.729, 5.601, 14.843], [6.442, 3.22, 15.01], [0.558, 7.306, 14.834], [1.149, 0.883, 17.193], [3.721, 8.688, 13.481], [9.746, 2.005, 11.738], [4.89, 1.928, 12.366], [3.173, 6.123, 11.719], [0.455, 8.466, 11.065], [6.329, 0.498, 16.172], [7.971, 1.93, 16.672], [9.451, 9.787, 14.094], [5.506, 1.97, 14.877], [6.82, 4.906, 18.422], [4.601, 6.933, 16.944], [9.263, 10.175, 18.321], [9.707, 9.91, 12.482]]}, "structure_after_r2SCAN": {"cell_angstrom": [10.5, 10.5, 28.0], "elements": "O Si O O O Si Si Si Si O O Si O O Si O O Si O O O Si O O O O O Si Si Si O O O O O Si O Si O Si O O O Si Si O O O Si Si O O Si O Si O O O O O O Si O O Si O O O O O O Si Hf O O Hf O Hf O Hf O O Hf O Hf O O O O O Hf Hf Hf O O Hf O O O Hf O Hf O Hf O O O O Hf Hf Hf Hf O Hf O O O Hf O O O O O Hf O Hf O O O O Hf O O O O Hf O O O O O Hf O O O Tm Be Tm O O O O O Tm Tm O Be O Be O Be O", "tags": "000101101000011110101101111000110100010111000001100111101000011001010111222211211122221111112221221122221111221112222112212122111112211121222211111111111111111111", "positions_angstrom": [[9.705, 2.914, 5.153], [5.353, 4.503, 6.564], [2.316, 9.972, 5.678], [5.966, 3.716, 10.544], [0.91, 6.389, 7.494], [8.955, 6.167, 11.881], [4.167, 1.963, 13.686], [0.956, 6.766, 5.895], [9.26, 0.53, 11.297], [6.154, 0.969, 7.76], [7.594, 1.298, 5.592], [10.492, 2.656, 8.304], [0.578, 3.699, 7.208], [7.517, 8.885, 9.521], [4.721, 2.652, 10.855], [1.444, 7.124, 9.912], [1.868, 9.944, 10.245], [9.18, 1.547, 5.93], [5.348, 10.108, 9.946], [6.654, 5.392, 6.185], [7.524, 6.261, 12.652], [8.652, 1.633, 14.878], [1.204, 1.643, 8.682], [7.822, 2.881, 14.223], [5.33, 6.235, 14.109], [0.611, 6.589, 16.751], [6.365, 8.559, 15.197], [7.882, 5.614, 7.19], [3.874, 9.891, 6.215], [2.011, 6.292, 8.68], [10.268, 6.871, 12.54], [6.409, 6.274, 9.897], [5.508, 2.968, 6.047], [3.347, 3.354, 11.195], [10.183, 0.298, 5.58], [0.75, 9.684, 6.144], [4.953, 0.424, 5.512], [7.669, 7.308, 9.426], [9.308, 1.839, 7.528], [2.58, 4.731, 10.934], [9.707, 5.187, 15.073], [1.112, 4.292, 11.592], [0.666, 5.363, 5.072], [6.073, 1.426, 6.194], [3.725, 6.947, 6.377], [9.153, 5.271, 6.346], [5.13, 4.514, 8.185], [2.336, 4.839, 9.323], [10.22, 3.538, 11.197], [10.303, 4.247, 5.887], [4.221, 5.457, 5.92], [10.007, 3.452, 9.598], [0.958, 0.095, 9.125], [9.956, 10.483, 9.906], [6.293, 4.698, 9.297], [3.804, 10.355, 7.779], [9.091, 4.547, 11.769], [2.442, 7.147, 5.441], [4.506, 8.368, 6.14], [0.769, 9.697, 7.777], [0.193, 8.203, 5.678], [6.702, 9.675, 10.689], [7.637, 0.456, 11.121], [7.91, 7.113, 7.841], [4.909, 0.551, 8.729], [8.251, 0.108, 14.46], [7.689, 4.542, 8.412], [4.422, 1.878, 9.482], [3.37, 6.848, 7.973], [6.366, 8.566, 11.78], [8.923, 6.915, 10.404], [7.83, 8.135, 15.723], [0.859, 6.064, 22.2], [0.851, 2.062, 20.632], [0.859, 4.588, 20.816], [4.357, 0.81, 22.212], [2.716, 6.506, 14.869], [4.27, 7.876, 14.984], [2.609, 4.914, 22.632], [0.961, 1.901, 18.366], [10.232, 1.789, 14.702], [0.616, 9.282, 14.444], [6.107, 3.474, 21.106], [6.109, -0.338, 22.638], [0.856, 0.807, 22.212], [7.855, 9.841, 20.818], [8.033, 4.067, 17.334], [2.992, 0.863, 18.483], [2.706, 8.5, 18.861], [4.038, 3.792, 17.026], [4.486, 6.6, 18.624], [4.254, 2.474, 18.435], [7.858, 6.063, 22.202], [4.354, 7.311, 20.624], [0.857, 9.842, 20.81], [9.978, 4.764, 16.998], [2.606, 2.104, 22.586], [7.852, 2.064, 20.626], [9.71, 3.192, 19.008], [8.012, 7.187, 18.48], [6.11, 7.353, 22.58], [7.856, 0.812, 22.21], [4.358, 9.838, 20.823], [2.607, 3.472, 21.11], [6.387, 5.835, 18.682], [5.592, 0.807, 17.899], [0.74, 3.282, 16.964], [9.591, 6.029, 18.663], [6.107, 8.725, 21.108], [9.606, 8.728, 21.096], [4.098, 4.871, 15.353], [5.217, 6.956, 12.206], [8.104, 9.107, 17.062], [4.358, 6.058, 22.207], [2.601, 7.356, 22.577], [9.6, 2.108, 22.588], [7.853, 7.313, 20.617], [1.122, 7.104, 18.569], [9.636, 8.578, 18.946], [9.608, 4.919, 22.63], [4.356, 4.587, 20.817], [7.773, 6.671, 16.446], [9.608, 7.359, 22.567], [1.243, 0.552, 14.978], [4.354, 2.06, 20.627], [2.606, 8.724, 21.102], [6.015, 4.178, 15.414], [2.495, 3.19, 19.094], [2.954, 0.961, 14.017], [5.726, 8.451, 18.86], [4.181, 9.823, 18.193], [9.608, -0.336, 22.628], [6.108, 4.912, 22.63], [9.453, 0.716, 18.45], [2.612, 5.91, 18.768], [8.095, 2.214, 18.387], [2.603, -0.338, 22.631], [6.199, 3.257, 18.921], [7.857, 4.591, 20.815], [0.86, 7.313, 20.613], [6.104, 2.105, 22.581], [9.605, 3.476, 21.111], [3.693, 3.479, 14.017], [8.954, 8.094, 14.6], [4.179, 9.542, 16.256], [7.632, 5.216, 14.546], [6.408, 2.842, 14.875], [0.535, 6.969, 14.619], [1.119, 0.485, 16.882], [4.08, 8.27, 13.089], [9.864, 2.004, 11.7], [4.95, 1.811, 12.236], [3.607, 5.883, 11.506], [0.555, 8.496, 11.087], [6.306, 0.098, 15.918], [7.905, 1.6, 16.399], [9.379, 9.509, 13.89], [5.426, 1.64, 14.74], [6.754, 4.481, 18.079], [4.556, 6.659, 16.687], [9.216, 9.776, 18.049], [9.688, 9.866, 12.351]]}, "notes_on_the_results": {"known_limit": "Where our DFT code holds a lanthanide's 4f shell in the core, it uses pslibrary's PAW files with an added f projector. That projector was set by agreement with VASP, so a repeat in VASP isn't wholly independent. "}, "run_times": ["melt and quench of 2 cells with the learned potential PET-MAD, 64 runs (162 atoms): 2,083 to 5,245 s each on 4 vCPUs (AMD EPYC, Intel Xeon).", "r²SCAN relaxation in our DFT code, 128 runs (162 atoms): 116 to 1,040 s each on 16 vCPUs (AMD EPYC, Intel Xeon).", "HSE06 single point in our DFT code, 4 runs (162 atoms): 441 to 1,067 s each on 16 vCPUs (AMD EPYC, Intel Xeon)."]}